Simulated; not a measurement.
{"material": "amorphous As₂₂Ga₁₈S₆₀", "nominal_atomic_percent": {"As": 22.0, "Ga": 18.0, "S": 60.0}, "how_its_cells_were_made": "A learned potential (a NEP) cooled 6 melts of about 100 atoms (starting temperature 1200 K) at 0.7 K/ps, under 0.3 GPa, and another, PET-MAD, annealed them. VASP, in r²SCAN+rVV10 without spin, then relaxed each glass's atoms and volume at 0 K. The melts were cooled under a load, which was chosen to bring six trial glasses near their measured densities. So fast a quench leaves more disorder than a real glass has, and the composition may really crystallise or unmix.", "cell": "Number 1 of 6. One cell's values scatter about the glass's.", "atoms_in_the_cell": {"As": 22, "Ga": 18, "S": 60}, "structure": {"method": "A learned potential's quench, last relaxed in r²SCAN+rVV10 by our DFT code.", "cubic_cell_side_angstrom": 13.555, "positions_angstrom": {"As": [[10.03, 6.28, 11.65], [0.78, 1.62, 13.37], [9.99, 10.45, 3.98], [11.22, 10.18, 1.05], [6.92, 1.26, 13.24], [2.3, 4.1, 11.16], [1.61, 12.56, 11.54], [9.6, 5.49, 2.62], [9.62, 4.03, 8.6], [9.09, 1.66, 1.0], [3.96, 13.42, 6.77], [0.83, 2.9, 6.43], [5.57, 8.91, 8.93], [5.07, 4.43, 4.05], [12.01, 12.81, 10.07], [7.8, 10.09, 6.49], [12.25, 7.34, 1.86], [4.95, 6.96, 1.84], [3.25, 0.32, 9.18], [11.86, 2.41, 3.91], [3.63, 4.98, 8.24], [2.33, 7.11, 5.83]], "Ga": [[0.94, 11.86, 7.81], [8.46, 2.12, 4.76], [5.71, 0.78, 2.86], [10.18, 7.35, 8.19], [11.95, 6.17, 5.25], [0.08, 8.45, 8.19], [4.59, 7.06, 11.73], [2.88, 9.33, 13.48], [2.39, 9.24, 2.87], [1.76, 1.41, 3.65], [8.64, 1.1, 10.15], [11.44, 2.25, 12.24], [11.08, 10.98, 7.1], [11.69, 8.94, 11.37], [6.68, 2.4, 7.9], [3.41, 3.6, 1.23], [3.51, 12.42, 1.18], [6.38, 12.23, 8.78]], "S": [[9.94, 9.0, 6.66], [8.63, 3.22, 2.68], [5.09, 11.53, 7.08], [10.13, 8.19, 1.63], [7.8, 3.26, 9.86], [10.26, 12.2, 5.39], [6.52, 8.31, 6.88], [9.77, 8.17, 10.27], [1.02, 11.94, 1.29], [4.12, 10.31, 1.65], [7.75, 9.92, 4.24], [3.67, 3.1, 12.61], [12.06, 6.9, 12.36], [6.02, 6.9, 9.96], [8.56, 5.86, 7.93], [12.87, 7.8, 4.04], [10.37, 11.59, 9.16], [2.53, 11.59, 9.6], [2.1, 12.47, 6.0], [13.24, 4.2, 4.78], [5.24, 0.17, 10.09], [13.55, 3.44, 12.3], [7.92, 0.36, 8.06], [3.33, 5.43, 2.68], [2.28, 8.01, 7.91], [3.54, 12.92, 12.54], [5.43, 2.93, 2.1], [7.31, 0.23, 4.3], [6.11, 13.09, 0.97], [4.49, 2.87, 8.45], [9.58, 3.25, 13.02], [12.29, 0.79, 0.21], [10.98, 1.4, 10.13], [2.35, 6.22, 11.56], [12.28, 6.62, 7.58], [6.46, 6.06, 3.38], [4.28, 5.92, 6.26], [4.04, 9.23, 11.67], [10.62, 10.59, 12.51], [9.76, 5.76, 4.83], [0.9, 10.72, 13.04], [0.65, 10.8, 2.91], [1.31, 2.8, 1.81], [5.7, 6.06, 13.51], [13.24, 10.23, 6.75], [13.5, 9.49, 10.2], [9.77, 11.61, 2.03], [2.72, 2.73, 5.23], [1.4, 4.5, 7.89], [7.2, 10.34, 9.72], [11.0, 4.76, 10.25], [3.46, 8.74, 4.76], [7.19, 3.52, 6.02], [13.29, 0.68, 4.32], [3.51, 13.51, 3.2], [11.72, 5.12, 1.96], [13.17, 0.04, 8.32], [1.93, 7.75, 1.19], [8.22, 13.44, 11.99], [10.55, 1.97, 5.65]]}}, "density": {"method": "The volume that VASP's r²SCAN+rVV10 gave after the learned potential's quench.", "known_error": "It was about 4% under the measured density in 32 chalcogenide glasses and films.", "g_per_cm3": 3.22}, "thermal_conductivity": {"method": "Calculated by the harmonic theory of Allen and Feldman, in r²SCAN+rVV10 without spin, by our plane-wave PAW DFT code. That relaxed the cell's atoms again at its volume, to 0.003 eV/Å, and found its force constants by perturbation theory, at 420 eV and Γ. They were interpolated to 4×4×4 wavevectors, with the long-ranged forces of the Born charges. A mode's diffusivity sums its couplings to the others by the heat flux, and we gave that sum's delta function a Gaussian's standard deviation of 0.58 meV, which is four spacings of the lower half of the modes. The modes have Bose–Einstein statistics, and the structure is frozen at every temperature. Anharmonicity, the long free paths of sound waves, any electrons' heat and a film's interfaces are left out.", "known_error": "It usually reads low, and it failed its check on changes. For about 35 chalcogenide glasses and films at room temperature, it gave a median of about 0.75 of the measured value, and 0.6 to 1.15 for eight in ten. Most bulk selenides read about 0.7, as did Ge₂Sb₂Te₅, the best-measured film, while one laboratory's films and two Te-rich glasses mostly read high. It followed the changes among bulk Ge–Ga–Se glasses, but among like tellurides it did worse than assuming none. Other temperatures are unchecked, and many such glasses soften or crystallise below 600 K.", "at_300_k_w_per_m_k": 0.248, "along_x_y_and_z_at_300_k_w_per_m_k": [0.249, 0.22, 0.276], "by_temperature_w_per_m_k": {"100 K": 0.195, "150 K": 0.221, "200 K": 0.235, "250 K": 0.243, "300 K": 0.248, "400 K": 0.254, "500 K": 0.257, "600 K": 0.258}}, "dielectric_response": {"method": "Perturbation theory in r²SCAN+rVV10 by our DFT code, on one shifted k-point, with the ions' part from the harmonic modes at Γ. One soft mode can dominate that part in a cell.", "known_error": "These weren't checked against measurements, and defect levels in a quenched cell's gap can inflate them. In 99 chalcogenide cells the electronic constant was a median 6% above that of a method in VASP, and the static one 9%.", "electronic_dielectric_constant": 6.22, "static_dielectric_constant": 11.6, "mean_born_charges_e": {"As": 2.08, "Ga": 2.62, "S": -1.55}}, "run_times": ["r²SCAN+rVV10 relaxation, perturbation theory with a field and Allen–Feldman sums in our DFT code (100 atoms): 1,903 s on 16 vCPUs (AMD EPYC)."]}